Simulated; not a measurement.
{"formula": "C16H11NOS2", "space_group": "P-1", "property": "Bader charges", "method": {"name": "r²SCAN+rVV10, with Bader's analysis of the density", "program": "our DFT code", "known_error": "In our tests on over 100 crystals, our DFT code's and VASP's mean charges of an element differed by 0.01 e in the median, and by about 0.3 e at most, in perchlorates, where our DFT code's match a calculation with all the electrons."}, "notes": ["Sites are numbered by element in the order of the structure's list, and are given only where an element's atoms differ by 0.05 e or more.", "A Bader charge is not an oxidation state: in a salt it's usually smaller, and in an alloy it also counts how the atoms share the space.", "Our own script averages the atoms' charges, and gives any maximum of the density on a bond between two like atoms of a non-metal or metalloid to those atoms.", "The remaining notes are on the crystal's structure and ground state.", "In a crystal of molecules, the gap in r²SCAN+rVV10 was typically 35 to 45% narrower than by G₀W₀ in our tests."], "values": {"mean_charges_e": {"C": 0.05, "H": 0.07, "O": -1.18, "N": -1.33, "S": 0.48}, "charges_of_unlike_sites_e": {"C1": 0.97, "C2": -0.05, "C3": -0.25, "C4": -0.04, "C5": -0.04, "C6": -0.16, "C7": 0.0, "C8": -0.02, "C9": -0.03, "C10": -0.04, "C11": 0.58, "C12": -0.02, "C13": -0.01, "C14": -0.03, "C15": -0.01, "C16": -0.03, "H1": 0.04, "H2": 0.04, "H3": 0.05, "H4": 0.08, "H5": 0.1, "H6": 0.08, "H7": 0.03, "H8": 0.07, "H9": 0.1, "H10": 0.07, "H11": 0.06, "S1": 0.08, "S2": 0.87}, "mean_basin_volumes_Å3": {"C": 10.6, "H": 6.5, "O": 17.5, "N": 16.0, "S": 24.5}}, "structure": {"cell": {"a": 8.608, "b": 8.498, "c": 10.204, "alpha": 87.37, "beta": 67.83, "gamma": 70.74}, "sites": [["C", "2i", 0.0507, 0.3666, 0.3054], ["C", "2i", 0.1054, 0.0102, 0.7241], ["C", "2i", 0.1236, 0.5607, 0.5787], ["C", "2i", 0.1382, 0.879, 0.8079], ["C", "2i", 0.2298, 1.0038, 0.5876], ["C", "2i", 0.278, 0.3215, 0.0259], ["C", "2i", 0.2672, 0.4207, 0.5666], ["C", "2i", 0.2884, 0.2048, 0.9284], ["C", "2i", 0.2953, 0.7435, 0.7571], ["C", "2i", 0.3874, 0.8682, 0.5367], ["C", "2i", 0.407, 0.4016, 0.4314], ["C", "2i", 0.3914, 0.8916, 0.1535], ["C", "2i", 0.4319, 0.3324, 0.0342], ["C", "2i", 0.4032, 0.7738, 0.0569], ["C", "2i", 0.4233, 0.7377, 0.621], ["C", "2i", 0.4541, 0.097, 0.84], ["H", "2i", -0.0169, 0.1166, 0.7644], ["H", "2i", 0.0397, 0.8821, 0.9133], ["H", "2i", 0.1679, 0.1971, 0.9228], ["H", "2i", 0.2048, 0.1029, 0.5196], ["H", "2i", 0.2716, 0.3376, 0.6497], ["H", "2i", 0.2632, 0.9771, 0.2223], ["H", "2i", 0.2833, 0.7649, 0.0507], ["H", "2i", 0.3201, 0.64, 0.8211], ["H", "2i", 0.4221, 0.4216, 0.1119], ["H", "2i", 0.4624, 0.0011, 0.7686], ["H", "2i", 0.4826, 0.8643, 0.4302], ["O", "2i", 0.1711, 0.2541, 0.3214], ["N", "2i", 0.3733, 0.5219, 0.3473], ["S", "2i", 0.0654, 0.455, 0.1404], ["S", "2i", 0.1741, 0.6574, 0.4247]], "relaxed_in": "r²SCAN+rVV10", "starting_structure": "a measured one from the Crystallography Open Database"}, "ground_state": {"method": "r²SCAN+rVV10", "program": "our DFT code", "energy_above_hull_meV_per_atom": 221, "magnetic_order": "none"}, "notes_on_the_results": {"notes": ["The remaining notes are on the crystal's structure and ground state.", "Its volume ends 8% smaller than in the measured structure from which it began. The calculation leaves out thermal and zero-point expansion."]}, "run_times": {"this_property": ["Our DFT code, r²SCAN+rVV10 single point with Bader charges (62 atoms, 80 k-points): 67 s on 16 vCPUs (Intel Xeon)."]}}